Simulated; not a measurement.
{"formula": "SrPd2Al5", "space_group": "Immm", "property": "surface energy and work function", "of": {"face": "(0 1 1)", "termination": "half a plane of Sr, with Al at 0.94 Å beneath it as cut"}, "method": {"name": "r²SCAN on a slab", "program": "dft", "known_error": "In our r²SCAN tests, work functions were 0.2 eV too low on average and up to 0.7 (37 faces of 16 crystals), and five elements' mean surface energies within 21% of measurement; compounds' are untested."}, "notes": ["The surface stress is rough: in our test on one face of a metal, it went from 0.8 to 1.9 N/m with the mesh and the thickness.", "The cut leaves half of one plane on each side, and a face that ends in a whole plane can have very different values.", "The cut breaks 27.4 Sr–Al (3.44 to 3.73 Å), 7.8 Al–Al (2.96 Å), 7.8 Pd–Al (2.53 Å) and 7.8 Sr–Pd (3.33 Å) bonds per nm², for the two new faces together.", "The slab is bare and stoichiometric. A learned potential (PET-OMat) chose its cut and starting positions, from which r²SCAN relaxed it. A reconstruction may have been missed, and no other thickness was tried."], "structure": {"cell": {"a": 4.11, "b": 7.346, "c": 10.009}, "sites": [["Sr", "2a", 0, 0, 0], ["Pd", "4j", 0.5, 0, 0.2612], ["Al", "2d", 0.5, 0, 0.5], ["Al", "8l", 0, 0.1876, 0.346]], "relaxed_in": "r²SCAN", "starting_structure": "a calculated one from the Open Quantum Materials Database", "slab": {"atoms": 48, "thickness_A": 17.8, "surface_cell": {"a": 6.54, "b": 8.22, "gamma": 108.3}}}, "values": {"surface_energy_J_per_m2": 1.31, "work_function_eV": 2.85, "tensile_surface_stress_averaged_over_directions_N_per_m": 1.1, "outer_atoms_move_out_from_slab_middle_A": {"Sr": -0.18}}, "ground_state": {"method": "r²SCAN", "program": "dft", "energy_above_hull_meV_per_atom": 0, "magnetic_order": "none"}, "notes_on_the_results": {"notes": ["Another cut of this face gives 1.31 J/m², as the mean of its two sides."]}, "run_times": {"this_property": ["The learned potential PET-OMat, first guess at the structure, which DFT may not use (8 atoms): 8 s on 4 vCPUs (AMD EPYC).", "The learned potential PET-OMat, screening and relaxations of candidate slabs, 3 runs (at most 112 atoms): from 24 s (1 face) to 2.4 min (13 faces) on 16 vCPUs, summing to 3.7 min.", "r²SCAN relaxation in a fixed cell, 4 runs (cell with vacuum): from 19 s (32 atoms, 25 k-points, 4 steps) to 83 s (24 atoms, 81 k-points, 4 steps) on 16 vCPUs, summing to 2.9 min.", "r²SCAN single point, 8 runs: from 10 s (8 atoms, 1,536 k-points) to 1.8 min (24 atoms, 196 k-points, cell with vacuum) on 16 vCPUs, summing to 8.1 min.", "Together these used 3.9 vCPU-hours.", "These runs were for 4 cuts of its faces together."]}}